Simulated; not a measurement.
{"formula": "Ge", "space_group": "Fd-3m", "property": "relaxed structure and ground state", "method": {"name": "r²SCAN", "program": "ABINIT 10.8.3", "in_general": "The crystal is relaxed with density functional theory in ABINIT, a plane-wave PAW code, using r²SCAN, a meta-GGA functional, with spin. DFT starts from a learned potential's guess (PET-MAD or PET-OMat) where that lies near the starting structure, and from the starting structure too where the guess goes far. A few collinear magnetic orders are tried wherever a moment survives, and the relaxation keeps the starting symmetry unless such an order lowers it. All this is at 0 K, for perfectly ordered crystals, without zero-point energy, spin–orbit coupling, a Hubbard U or long-range dispersion forces. ABINIT's PAW files are the JTH set, which was made with PBE."}, "values": {"volume_Å3_per_atom": 22.9, "density_g_per_cm3": 5.27, "formation_energy_eV_per_atom": -0.003, "band_gap_eV": 0.28, "least_direct_gap_eV": 0.28, "magnetic_order": "none"}, "structure": {"origin_choice": 2, "cell": {"a": 5.68}, "sites": [["Ge", "8a", 0.125, 0.125, 0.125]], "relaxed_in": "r²SCAN", "starting_structure": "a measured one from the Crystallography Open Database", "before_relaxation": {"space_group": "Fd-3m", "origin_choice": 2, "cell": {"a": 5.658}, "sites": [["Ge", "8a", 0.125, 0.125, 0.125]]}}, "measured": ["Measured at 298 K: a = 5.658 Å (Hom et al., Journal of Applied Crystallography, 1975; COD 9011999). The relaxed volume is 1.2% larger."], "notes_on_the_results": {"notes": ["Relaxed Ge: space group Fd-3m, 2 atoms in the primitive cell, 22.90 Å³ per atom, 5.27 g/cm³", "Neighbours: Ge has 4 Ge at 2.46 Å [tetrahedron].", "Formation energy: −0.003 eV per atom, from Ge (space group Fd-3m).", "Magnetism: no moments survive from a start with parallel spins.", "Band gap (r²SCAN): 0.28 eV, direct, at Γ."]}, "run_times": {"this_calculation": ["ABINIT, r²SCAN single point, 2 runs (2 atoms): 39 s (5×5×5 k-mesh, spin-polarised, light settings) and 42 s (432 k-points) on 16 vCPUs (Intel Xeon).", "The learned potential PET-OMat, finite-difference Hessian to precondition DFT's relaxation (2 atoms): 7 s on 4 vCPUs (Intel Xeon).", "ABINIT, r²SCAN relaxation (2 atoms, 6×6×6 k-mesh, 3 steps): 77 s on 16 vCPUs (Intel Xeon).", "ABINIT, r²SCAN single point with band energies (2 atoms, 432 k-points, bands at 118 k-points): 53 s on 16 vCPUs (AMD EPYC).", "Together these used 57 vCPU-minutes."]}}